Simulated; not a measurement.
{"formula": "HfTaFe4", "space_group": "F-43m", "property": "surface energy and work function", "of": {"face": "(1 1 0)", "terminations": ["2 Fe, with HfTaFe2 at 1.23 Å beneath it as cut", "HfTaFe2, with 2 Fe at 1.23 Å beneath it as cut"]}, "method": {"name": "r²SCAN on a slab", "program": "dft", "known_error": "In our r²SCAN tests on four faces of Fe and Ni, work functions were 0.25 to 1.0 eV too low, and Fe's mean surface energy matched measurement; other magnets' are untested."}, "notes": ["The slab was started in the crystal's magnetic order, and no other was tried at the face.", "The surface stress is rough: in our test on one face of a metal, it went from 0.8 to 1.9 N/m with the mesh and the thickness.", "The moments are sizes, for each element's outermost atoms, however deep those lie. Each is within a sphere whose radius is about 0.4 of its atom's shortest bond, so a change in that bond at the face changes the value by that alone.", "The cut breaks 20.6 Hf–Fe (2.88 Å), 20.6 Ta–Fe (2.88 Å), 17.6 Fe–Fe (2.45 to 2.46 Å) and 5.9 Hf–Ta (3.00 Å) bonds per nm², for the two new faces together.", "The slab's two sides differ, so its energy and stress are their means, and any pair of numbers is in the order of the terminations.", "The slab is bare and stoichiometric. A learned potential (PET-OMat) chose its cut and starting positions, from which r²SCAN relaxed it, with its middle held. A reconstruction may have been missed, and no other thickness was tried.", "The values leave out spin–orbit coupling.", "The remaining notes are on the crystal's structure and ground state.", "r²SCAN puts the magnetic metals Cr, Fe and Co too low in energy beside many of their compounds, so one that has been made can seem unstable, most of all where that element is among its competing phases.", "r²SCAN can give a metal moments that are too large, or that the real one lacks, and can choose the wrong order."], "values": {"mean_surface_energy_J_per_m2": 2.81, "work_function_eV": [4.09, 4.08], "mean_tensile_surface_stress_averaged_over_directions_N_per_m": 1.9, "outer_atoms_move_out_from_slab_middle_A": [{"Fe": -0.06}, {"Hf": 0.02, "Ta": -0.23, "Fe": -0.12}], "moment_within_spheres_of_topmost_atoms_μB": [{"Fe": 2.93, "Hf": 0.42, "Ta": 0.62}, {"Fe": 2.7, "Hf": 0.56, "Ta": 0.97}], "their_moment_within_spheres_in_the_crystal_μB": [{"Fe": 2.39, "Hf": 0.43, "Ta": 0.68}, {"Fe": 2.39, "Hf": 0.43, "Ta": 0.68}]}, "structure": {"cell": {"a": 6.938}, "sites": [["Hf", "4a", 0, 0, 0], ["Ta", "4c", 0.25, 0.25, 0.25], ["Fe", "16e", 0.6248, 0.6248, 0.6248]], "relaxed_in": "r²SCAN", "starting_structure": "a calculated one from the Alexandria database", "slab": {"atoms": 30, "thickness_A": 12.3, "surface_cell": {"a": 4.91, "b": 6.94, "gamma": 90.0}}}, "ground_state": {"method": "r²SCAN", "program": "dft", "energy_above_hull_meV_per_atom": 12, "magnetic_order": "ferrimagnetic"}, "notes_on_the_results": {"notes": ["Another cut of this face gives 2.83 J/m², as the mean of its two sides.", "Another cut of this face gives 2.82 J/m²."]}, "run_times": {"this_property": ["The learned potential PET-OMat, first guess at the structure, which DFT may not use (6 atoms): 16 s on 4 vCPUs (Intel Xeon).", "The learned potential PET-OMat, screening and relaxations of candidate slabs, 3 runs (at most 96 atoms): from 30 s (1 face) to 2.0 min (7 faces) on 16 vCPUs (AMD EPYC), summing to 3.3 min.", "r²SCAN relaxation in a fixed cell, 6 runs (spin-polarised, cell with vacuum): from 21 s (18 atoms, 64 k-points, 5 steps) to 10 min (60 atoms, 24 k-points, 6 steps) on 16 vCPUs, summing to 24 min.", "r²SCAN single point, 8 runs (spin-polarised): from 30 s (18 atoms, 144 k-points, cell with vacuum) to 12 min (60 atoms, 48 k-points, cell with vacuum) on 16 vCPUs, summing to 28 min.", "r²SCAN single point, 3 runs (6 atoms, spin-polarised): from 7.7 min (2,448 k-points) to 11 min (2,592 k-points) on 4 vCPUs (Intel Xeon), summing to 27 min.", "Together these used 17 vCPU-hours.", "These runs were for 6 cuts of its faces together."]}}